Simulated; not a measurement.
{"formula": "Mo6Fe6C", "space_group": "Fd-3m", "property": "magnetic ground state among collinear orders", "method": {"name": "r²SCAN", "program": "dft", "known_error": "On metals of V to Ni other than oxides and halides in our tests, it told rightly whether a magnet has a net moment or is an antiferromagnet in 82 of 96, made strong magnets' net moments 14% too large on average, and gave moments to 13 of 22 that have no magnetic order. Its competing phases and elements may have used any of our builds. Put on one zero, their energies agreed within 0.13 meV per atom in nine of ten, but about one magnetic run in fifty ended in another state."}, "notes": ["The moments are spins alone, and a site's is that within a sphere whose radius is about 0.4 of its atom's shortest bond.", "A label such as Fe1 counts that element's sites, in the structure's order.", "Moments that are too large can reverse the polarisation's sign, as they do in iron.", "r²SCAN puts the magnetic metals Cr, Fe and Co too low in energy beside many of their compounds, so one that has been made can seem unstable, most of all where that element is among its competing phases.", "In our tests r²SCAN made most magnetic metals' net moments too large, a few by over half. A weak moment can be several times too large, and even a large one may not be real."], "caution": "Some of these results are doubtful; see the notes after them.", "values": {"magnetic_order": "ferromagnetic", "kind_of_order_is_decided_in_this_method": true, "net_moment_μB_per_formula_unit": 13.74, "magnetisation_T": 0.95, "site_moments_μB": {"Mo": -0.08, "Fe1": 2.34, "Fe2": 2.65}, "spin_polarisation_at_fermi_level_percent": -1, "list_of_orders": [{"order": "parallel spins", "energy_meV_per_magnetic_atom": 0}, {"order": "spins opposed in half of the Fe1–Fe2 pairs at 2.38 Å, none of the Fe2–Fe2 pairs at 2.56 Å and 2/3 of the Fe1–Fe1 pairs at 3.90 Å", "energy_meV_per_magnetic_atom": 123}, {"order": "spins opposed in half of the Fe1–Fe2 pairs at 2.38 Å, none of the Fe2–Fe2 pairs at 2.56 Å and none of the Fe1–Fe1 pairs at 3.90 Å", "energy_meV_per_magnetic_atom": 127}, {"order": "spins opposed in all of the Fe1–Fe2 pairs at 2.38 Å, none of the Fe2–Fe2 pairs at 2.56 Å and none of the Fe1–Fe1 pairs at 3.90 Å", "energy_meV_per_magnetic_atom": 216}]}, "structure": {"origin_choice": 2, "cell": {"a": 11.03}, "sites": [["Mo", "48f", 0.4312, 0.125, 0.125], ["Fe", "16c", 0, 0, 0], ["Fe", "32e", 0.2071, 0.2071, 0.2071], ["C", "8b", 0.375, 0.375, 0.375]], "relaxed_in": "r²SCAN", "starting_structure": "a guess, made by putting other elements into another crystal's structure, and relaxing or resizing it with learned potentials"}, "ground_state": {"method": "r²SCAN", "program": "dft", "energy_above_hull_meV_per_atom": 68}, "notes_on_the_results": {"notes": ["By their coarse meshes of k-points, the list's energies can be several meV off.", "The polarisation is averaged over about 0.1 eV, and is negative since it favours the minority spin.", "This is the lowest state found from 15 collinear starts. The list's distances and energies, per Fe, are from rougher runs with fewer k-points, on the structure relaxed from parallel spins. With the two compared states relaxed and with the full k-points, the best other state lies 114 meV per Fe higher. The list leaves out further states, from +177 up."]}}